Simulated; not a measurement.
{"formula": "CoSc2IrO8", "space_group": "Cmmm", "property": "magnetocrystalline anisotropy and orbital moments", "method": {"name": "r²SCAN with spin–orbit coupling, by second variation with a local stand-in for r²SCAN's exchange–correlation kernel in the spins' response", "program": "dft", "known_error": "On 20 ferromagnetic metals in our tests, given their measured structures and orders, it had the measured easy direction for 15 and the anisotropy constant within a factor of two for 10, but another order can reverse its sign."}, "notes": ["The finest k-mesh has 3,072 points, with 84 empty bands and a smearing of 0.1 eV.", "An element's sites are numbered as they come in the structure.", "The remaining notes are on the crystal's structure and ground state.", "The magnetic orders were compared without spin–orbit coupling, which is strong on Ir, and can change which is lowest.", "r²SCAN+U can choose the wrong magnetic order, or give one to a crystal that really has none."], "caution": "The crystal's structure or ground state is in some doubt; see the notes after the results.", "values": {"anisotropy_constant_MJ_per_m3": null}, "structure": {"cell": {"a": 6.407, "b": 6.72, "c": 6.303}, "sites": [["Co", "2a", 0, 0, 0], ["Sc", "4l", 0, 0.5, 0.2433], ["Ir", "2d", 0, 0, 0.5], ["O", "4g", 0.2845, 0, 0], ["O", "4h", 0.2931, 0, 0.5], ["O", "8n", 0, 0.1867, 0.2738]], "relaxed_in": "r²SCAN+U (U = 2.3 eV on Co)", "starting_structure": "a calculated one from the Alexandria database"}, "ground_state": {"method": "r²SCAN+U", "program": "dft", "energy_above_hull_meV_per_atom": 95, "magnetic_order": "ferrimagnetic"}, "notes_on_the_results": {"notes": ["None of the figures below is given as a value, since it is an oxide or a halide that comes out as a metal, which is often false and then spoils the anisotropy.", "Spin–orbit coupling is added to the collinear state by second variation. In r²SCAN the spin moments within atomic spheres are Co 2.56, Ir −0.64, O1 0.16, O2 −0.05, O3 −0.05 μB. This calculation leaves out the U, so its moments and gap differ from the ground state's. The net spin moment gives μ₀M = 0.16 T. The magnetic atoms are taken to be those of Co and Ir.", "The easiest direction comes out as a. Spins along c cost 11.86 meV per magnetic atom more, and along b, the hardest, 13.30. The barrier between the first two is K = 28.02 MJ/m³, to within about 2.74 from the k-points and their smearing.", "Orbital moments within atomic spheres, in second variation, with the spins along a and then along c, and positive where parallel to the atom's spin: Co 0.084 and 0.049; Ir −0.192 and −0.049; O1 −0.008 and 0.002; O2 −0.035 and 0.005; O3 0.011 and −0.008 μB.", "In the calculated order, spins are opposed in all of the Co–Ir pairs at 3.15 Å. The real crystal's pattern can be another.", "The remaining notes are on the crystal's structure and ground state.", "The crystal comes out as a metal with its U, which suits insulators: a U favours moments, and an order of charges or orbitals that would open a gap can be missed.", "Spin–orbit coupling takes the ground state's density of states at the Fermi level from 0.26 to 0.32 per eV per atom."]}, "run_times": {"this_property": ["r²SCAN single point with force-theorem magnetic anisotropy, 2 runs (12 atoms, 384 k-points, spin-polarised): 37 s and 93 s (3,072-point k-mesh for the non-self-consistent bands) on 16 vCPUs (AMD EPYC).", "pymatgen, Ewald sums of magnetic dipoles: 1 s on 4 vCPUs (AMD EPYC).", "Together these used 35 vCPU-minutes."]}}